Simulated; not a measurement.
{"formula": "C17H11Cl2CuN3", "space_group": "P-1", "property": "orbital make-up of the electronic states", "method": {"name": "r²SCAN+rVV10, with Löwdin's projections of the states", "program": "our DFT code", "known_error": "In our tests on 61 crystals, our DFT code and VASP agreed within 0.05 eV on a centre and 1 point on a share nine times in ten, but another choice of orbitals often changes a share by 10 to 60% of itself, and typically moves a centre by 0.1 eV, or by 0.3 for an early metal's d and 0.7 for a metal's p."}, "notes": ["Our DFT code projects the states on free atoms' orbitals, made orthogonal by Löwdin's method, and our own script averages over energy, so counts and shares are approximate.", "A shell's centre is the mean energy of the middle 80% of its filled states, over all its element's atoms, and its marks are the means around their 10% and 90% points. Its count includes its share of the bonds, so a formally empty shell has one too.", "Energies are from the valence-band top, and states are counted down to −12 eV. A shell may have gaps between its marks, so its centre is a mean and needn't be a level. Weight in a distant band can pull a mark far out, and the centre too.", "The shares of the highest filled and the lowest empty state are means over any states that are degenerate with them. Those within 0.3 eV can differ, since a flatter band nearby can outweigh that state.", "The rest of the states lies in shells that aren't named, such as most elements' outer s, or in no orbital, as between the atoms. Most metals' empty p shells aren't projected on, so their neighbours' counts and shares take in part of that weight.", "The remaining notes are on the crystal's structure and ground state.", "r²SCAN binds monovalent Cu in halides too weakly against divalent Cu and the metal, by 0.3 to 0.5 eV for each Cu atom in our tests against measurement. So it makes the real CuCl, CuBr and CuI unstable, and halides with less Cu too stable.", "Without a U, the gap in r²SCAN+rVV10 of a compound with moments on an open d shell can be several times too narrow.", "r²SCAN+rVV10 can choose the wrong magnetic order, or give one to a crystal that really has none."], "caution": "Some of these results are doubtful; see the notes after them.", "structure": {"cell": {"a": 7.245, "b": 8.773, "c": 11.977, "alpha": 103.78, "beta": 98.34, "gamma": 101.28}, "sites": [["Cu", "2i", 0.0054, 0.2349, 0.2164], ["C", "2i", 0.0176, 0.9523, 0.2859], ["C", "2i", 0.0244, 0.2107, 0.7139], ["C", "2i", 0.0691, 0.7487, 0.3846], ["C", "2i", 0.1466, 0.0747, 0.3792], ["C", "2i", 0.1581, 0.3189, 0.8119], ["C", "2i", 0.1802, 0.098, 0.8962], ["C", "2i", 0.1952, 0.8655, 0.4745], ["C", "2i", 0.2035, 0.7645, 0.0208], ["C", "2i", 0.2348, 0.2636, 0.9027], ["C", "2i", 0.239, 0.0154, 0.9833], ["C", "2i", 0.238, 0.0321, 0.4748], ["C", "2i", 0.2816, 0.3461, 0.4585], ["C", "2i", 0.3271, 0.8316, 0.1294], ["C", "2i", 0.3605, 0.1599, 0.5656], ["C", "2i", 0.3622, 0.0908, 0.0911], ["C", "2i", 0.3793, 0.3164, 0.5582], ["C", "2i", 0.4072, 0.9969, 0.1647], ["N", "2i", 0.0599, 0.9964, 0.802], ["N", "2i", 0.1608, 0.8536, 0.9496], ["N", "2i", 0.1708, 0.2279, 0.3698], ["H", "2i", 0.0355, 0.6237, 0.3868], ["H", "2i", 0.134, 0.6366, -0.0099], ["H", "2i", 0.1986, 0.4454, 0.8136], ["H", "2i", 0.2611, 0.8315, 0.5494], ["H", "2i", 0.2919, 0.468, 0.4512], ["H", "2i", 0.3326, 0.3464, 0.9797], ["H", "2i", 0.3546, 0.7524, 0.1836], ["H", "2i", 0.4228, 0.2201, 0.1184], ["H", "2i", 0.4355, 0.1349, 0.6418], ["H", "2i", 0.4661, 0.4175, 0.6293], ["H", "2i", 0.5058, 0.0565, 0.248], ["Cl", "2i", 0.2008, 0.4517, 0.189], ["Cl", "2i", 0.2378, 0.6603, 0.6938]], "relaxed_in": "r²SCAN+rVV10", "starting_structure": "a measured one from the Crystallography Open Database"}, "values": {"filled_shells": {"Cu 3d": {"electrons_per_atom": 9.3, "centre_eV": -2.35, "lower_mark_eV": -4.2, "upper_mark_eV": -0.5}, "C 2p": {"electrons_per_atom": 2.7, "centre_eV": -5.44, "lower_mark_eV": -9.8, "upper_mark_eV": -1.8}, "N 2p": {"electrons_per_atom": 3.5, "centre_eV": -5.27, "lower_mark_eV": -9.9, "upper_mark_eV": -1.8}, "H 1s": {"electrons_per_atom": 0.7, "centre_eV": -6.24, "lower_mark_eV": -10.1, "upper_mark_eV": -3.7}, "Cl 3p": {"electrons_per_atom": 5.7, "centre_eV": -1.32, "lower_mark_eV": -3.0, "upper_mark_eV": -0.4}}, "shares_within_0.3_eV_of_the_valence_band_top_percent": {"Cl 3p": 46, "Cu 3d": 41, "C 2p": 6, "N 2p": 4, "the rest": 3}, "shares_within_0.3_eV_of_the_conduction_band_bottom_percent": {"Cu 3d": 56, "N 2p": 21, "Cl 3p": 8, "C 2p": 5, "H 1s": 1, "the rest": 9}, "shares_of_the_highest_filled_state_percent": {"Cl 3p": 48, "Cu 3d": 40, "C 2p": 6, "N 2p": 3, "the rest": 3}, "shares_of_the_lowest_empty_state_percent": {"Cu 3d": 56, "N 2p": 21, "Cl 3p": 8, "C 2p": 5, "H 1s": 1, "the rest": 9}}, "ground_state": {"method": "r²SCAN+rVV10", "program": "our DFT code", "energy_above_hull_meV_per_atom": 224, "magnetic_order": "antiferromagnetic", "kind_of_order_is_decided_in_this_method": false}, "notes_on_the_results": {"notes": ["What a shell has below the lowest energy that is counted, as in the 2s bands of N, O and F, is left out, so its count can be short. That limit may run through a band here, so the marks and centres of H 1s may depend on it.", "The remaining notes are on the crystal's structure and ground state.", "The magnetic order is undecided, since the lowest states are too close to rank with confidence.", "The gap depends on the order: in r²SCAN+rVV10 and on the same k-points, another state, with a net moment of 1.0 μB per formula unit, has a gap that is 0.06 eV narrower."]}, "run_times": {"this_property": ["Our DFT code, r²SCAN+rVV10 single point with density of states (68 atoms, 36 k-points, 280-point k-mesh for the density of states, spin-polarised): 10 min on 16 vCPUs (AMD EPYC)."]}}